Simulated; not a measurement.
{"formula": "Sr2CoTeO6", "space_group": "P-1", "property": "lattice thermal conductivity", "of": {"temperature_K": 300}, "method": {"name": "harmonic phonons by finite displacements in r²SCAN+U", "program": "Our DFT code for the forces and phonopy 4.13 for the interpolation, with our own scripts for the force constants and sums", "known_error": "In our tests of r²SCAN, 11 of 136 crystals with a measured structure had an imaginary mode, and in 7 crystals whose lowest mode was at 20i to 73i cm⁻¹, VASP's lay within 9 cm⁻¹ of it."}, "notes": ["Wavevectors q are in the reciprocal axes of the conventional cell.", "The values leave out spin–orbit coupling.", "The remaining notes are on the crystal's structure and ground state.", "In our tests on oxides, the gap in r²SCAN with a U missed measured ones by 0.5 eV on average, and was about as often too wide as too narrow.", "r²SCAN+U can choose the wrong magnetic order, or give one to a crystal that really has none.", "With a U, an order of the d orbitals can distort a crystal far more than it really does."], "caution": "Some of these results are doubtful; see the notes after them.", "structure": {"cell": {"a": 5.603, "b": 5.613, "c": 5.614, "alpha": 60.35, "beta": 60.73, "gamma": 60.29}, "sites": [["Sr", "2i", 0.2481, 0.2507, 0.2528], ["Co", "1a", 0, 0, 0], ["Te", "1h", 0.5, 0.5, 0.5], ["O", "2i", 0.2196, 0.3017, 0.7203], ["O", "2i", 0.2454, 0.7829, 0.6956], ["O", "2i", 0.3176, 0.7368, 0.2037]], "relaxed_in": "r²SCAN+U (U = 2.3 eV on Co)", "starting_structure": "a calculated one from the Alexandria database"}, "values": {"conductivity_W_per_m_K": null}, "ground_state": {"method": "r²SCAN+U", "program": "our DFT code", "energy_above_hull_meV_per_atom": 0, "magnetic_order": "antiferromagnetic"}, "notes_on_the_results": {"notes": ["No conductivity was calculated, since the Boltzmann equation needs every phonon to be real.", "There are imaginary modes at 1 of the 8 wavevectors that were calculated. The lowest calculated mode is 24i cm⁻¹ at q = (1/2, 0, 1/2). It has 60% of its kinetic energy on O and 40% on Sr. O moves furthest. So the crystal would probably distort at 0 K, unless zero-point motion prevents it. Heat can make such a structure stable, which harmonic phonons can't show.", "Its d or f orbitals are ordered, and how its modes split depends on which of their states the search found.", "The remaining notes are on the crystal's structure and ground state.", "The crystal's relaxation began in space group C2/m with 10 atoms in the primitive cell, and didn't keep that symmetry."]}, "run_times": {"this_property": ["Our DFT code, r²SCAN+U single point, 151 runs (spin-polarised): from 22 s (20 atoms, 108 k-points) to 75 s (40 atoms, 54 k-points) on 16 vCPUs (AMD EPYC), summing to 2.1 h.", "Our DFT code, PBEsol+U single point, 4 runs (20 atoms, spin-polarised): from 9 s (24 k-points, light settings) to 20 s (36 k-points) on 4 vCPUs (AMD EPYC), summing to 58 s.", "Our DFT code, PBEsol+U single point (20 atoms, 150 k-points, spin-polarised): 26 s on 16 vCPUs (AMD EPYC).", "Our DFT code, PBEsol+U search for the lowest filling of the orbitals, 2 runs (20 atoms, 12 k-points, spin-polarised, light settings): 8 to 67 s each on 4 vCPUs (AMD EPYC).", "Our DFT code, PBEsol+U relaxation (20 atoms, 36 k-points, spin-polarised, 5 steps): 12 s on 16 vCPUs (AMD EPYC).", "Our DFT code, PBEsol+U single point with band energies, 2 runs (20 atoms, 150 k-points, spin-polarised): 22 s (bands at 16 k-points) and 37 s (bands at 147 k-points) on 16 vCPUs (AMD EPYC).", "Our DFT code, PBEsol+U DFPT permittivity and Born charges with their ground state (20 atoms, 64 k-points, further k-points of its own for the field's response, spin-polarised): 1.9 min on 16 vCPUs (AMD EPYC).", "phonopy, phonon spectrum and thermal properties from given force constants (10 atoms): 5 s on 4 vCPUs (AMD EPYC).", "phonopy, phonon density of states from given force constants (10 atoms): 3 s on 4 vCPUs (AMD EPYC).", "Together these used 35 vCPU-hours."]}}